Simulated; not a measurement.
{"formula": "LaZn2AlGe", "space_group": "P4/nmm", "property": "surface energy and work function", "of": {"face": "(0 0 1)", "terminations": ["half a plane of Ge, with La at 1.20 Å beneath it as cut", "half a plane of Ge, with 2 Zn at 1.45 Å beneath it as cut"]}, "method": {"name": "r²SCAN on a slab", "program": "dft", "known_error": "In our r²SCAN tests, work functions were 0.2 eV too low on average and up to 0.7 (37 faces of 16 crystals), and five elements' mean surface energies within 21% of measurement; compounds' are untested."}, "notes": ["The surface stress is rough: in our test on one face of a metal, it went from 0.8 to 1.9 N/m with the mesh and the thickness.", "The cut leaves half of one plane on each side, and a face that ends in a whole plane can have very different values.", "The slab's two sides differ, so its energy and stress are their means, and any pair of numbers is in the order of the terminations.", "The slab is bare and stoichiometric. A learned potential (PET-OMat) chose its cut and starting positions, from which r²SCAN relaxed it, with its middle held. A reconstruction may have been missed, and no other thickness was tried."], "values": {"mean_surface_energy_J_per_m2": 1.26, "work_function_eV": [4.12, 5.04], "mean_tensile_surface_stress_averaged_over_directions_N_per_m": 1.9, "outer_atoms_move_out_from_slab_middle_A": [{"Ge": -0.06}, {"Ge": -0.25}]}, "structure": {"origin_choice": 2, "cell": {"a": 4.278, "c": 10.698}, "sites": [["La", "2c", 0.25, 0.25, 0.2474], ["Zn", "2a", 0.75, 0.25, 0], ["Zn", "2c", 0.25, 0.25, 0.6331], ["Al", "2b", 0.75, 0.25, 0.5], ["Ge", "2c", 0.25, 0.25, 0.8649]], "relaxed_in": "r²SCAN", "starting_structure": "a guess, made by putting other elements into another crystal's structure, and relaxing or resizing it with learned potentials", "slab": {"atoms": 20, "thickness_A": 10.7, "surface_cell": {"a": 6.05, "b": 6.05, "gamma": 90.0}}}, "ground_state": {"method": "r²SCAN", "program": "dft", "energy_above_hull_meV_per_atom": 0, "magnetic_order": "none"}, "notes_on_the_results": {"notes": ["The cut breaks 21.9 La–Zn (3.40 Å), 13.7 Zn–Ge (2.48 to 2.58 Å) and 10.9 La–Ge (3.25 Å) bonds per nm², for the two new faces together.", "Another cut of this face gives 1.36 J/m², as the mean of its two sides.", "Another cut of this face gives 1.3 J/m², as the mean of its two sides.", "Another cut of this face gives 1.24 J/m²."]}, "run_times": {"this_property": ["The learned potential PET-OMat, first guess at the structure, which DFT may not use (10 atoms): 11 s on 4 vCPUs (Intel Xeon).", "The learned potential PET-OMat, screening and relaxations of candidate slabs, 3 runs (at most 112 atoms): from 27 s (1 face) to 3.8 min (13 faces) on 16 vCPUs (Intel Xeon), summing to 4.7 min.", "r²SCAN relaxation in a fixed cell, 6 runs (cell with vacuum): from 10 s (10 atoms, 81 k-points, 4 steps) to 46 s (20 atoms, 45 k-points, 6 steps) on 16 vCPUs, summing to 2.8 min.", "r²SCAN single point, 10 runs: from 12 s (10 atoms, 1,183 k-points) to 63 s (40 atoms, 45 k-points, cell with vacuum) on 16 vCPUs, summing to 4.5 min.", "r²SCAN single point (10 atoms, 169 k-points, cell with vacuum): 30 s on 4 vCPUs (AMD EPYC).", "Together these used 3.3 vCPU-hours.", "These runs were for 6 cuts of its faces together."]}}